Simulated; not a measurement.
{"formula": "C20H10F10", "space_group": "P-1", "property": "Bader charges", "method": {"name": "r²SCAN+rVV10, with Bader's analysis of the density", "program": "our DFT code", "known_error": "In our tests on over 100 crystals, our DFT code's and VASP's mean charges of an element differed by 0.01 e in the median, and by about 0.3 e at most, in perchlorates, where our DFT code's match a calculation with all the electrons."}, "notes": ["Sites are numbered by element in the order of the structure's list, and are given only where an element's atoms differ by 0.05 e or more.", "A Bader charge is not an oxidation state: in a salt it's usually smaller, and in an alloy it also counts how the atoms share the space.", "Our own script averages the atoms' charges, and gives any maximum of the density on a bond between two like atoms of a non-metal or metalloid to those atoms."], "caution": "The crystal's structure or ground state is in some doubt; see the notes after the results.", "values": {"mean_charges_e": {"C": 0.3, "H": 0.07, "F": -0.67}, "charges_of_unlike_sites_e": {"C1": -0.18, "C2": 0.0, "C3": -0.03, "C4": -0.02, "C5": -0.03, "C6": 0.15, "C7": -0.03, "C8": -0.02, "C9": 1.94, "C10": 1.24}, "mean_basin_volumes_Å3": {"C": 9.6, "H": 6.4, "F": 14.6}}, "structure": {"cell": {"a": 5.768, "b": 8.434, "c": 8.856, "alpha": 72.45, "beta": 83.35, "gamma": 79.41}, "sites": [["C", "2i", 0.0484, 0.0247, 0.0463], ["C", "2i", 0.0807, 0.2332, 0.1824], ["C", "2i", 0.0842, 0.4556, 0.7579], ["C", "2i", 0.1368, 0.4562, 0.2876], ["C", "2i", 0.1427, 0.6762, 0.8632], ["C", "2i", 0.1579, 0.0728, 0.1461], ["C", "2i", 0.2195, 0.3022, 0.2586], ["C", "2i", 0.2238, 0.5232, 0.8334], ["C", "2i", 0.292, 0.8502, 0.4029], ["C", "2i", 0.3567, 0.9432, 0.2274], ["H", "2i", 0.1477, 0.3354, 0.735], ["H", "2i", 0.2516, 0.7283, 0.922], ["H", "2i", 0.2465, 0.5067, 0.3474], ["H", "2i", 0.3966, 0.4561, 0.8693], ["H", "2i", 0.3921, 0.2371, 0.2951], ["F", "2i", 0.0927, 0.7875, 0.4131], ["F", "2i", 0.2628, 0.9533, 0.4942], ["F", "2i", 0.4195, 0.8204, 0.1534], ["F", "2i", 0.4443, -0.0086, 0.7735], ["F", "2i", 0.4645, 0.7225, 0.4586]], "relaxed_in": "r²SCAN+rVV10", "starting_structure": "a measured one from the Crystallography Open Database"}, "ground_state": {"method": "r²SCAN+rVV10", "program": "our DFT code", "energy_above_hull_meV_per_atom": 324, "magnetic_order": "none"}, "notes_on_the_results": {"notes": ["The remaining notes are on the crystal's structure and ground state.", "Its volume ends 10% smaller than in the measured structure from which it began. The calculation leaves out thermal and zero-point expansion.", "In our tests on crystals of molecules, so narrow a gap in r²SCAN+rVV10 was typically 25 to 40% narrower than HSE06's, which may itself be too narrow."]}, "run_times": {"this_property": ["Our DFT code, r²SCAN+rVV10 single point with Bader charges (40 atoms, 112 k-points): 45 s on 16 vCPUs (Intel Xeon)."]}}